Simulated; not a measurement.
{"formula": "As2Se3", "space_group": "P-1", "property": "self-trapping of a carrier as a small polaron", "of": {"carrier": "hole"}, "method": {"name": "r²SCAN+rVV10 supercell at one k-point, searched from several distortions in PBEsol, with the carrier's self-interaction avoided by taking its energy from an orbital of the distorted, neutral cell and its forces from a run with a twentieth of it", "program": "VASP 6.6.1, with our DFT code for the permittivities", "known_error": "In 34 cases in oxides and halides, of which only three were free holes, it agreed with measurement on whether a carrier traps itself."}, "notes": ["Only a few of the crystal's bonds and sites were distorted, so a trap elsewhere isn't ruled out.", "The remaining notes are on the crystal's structure and ground state.", "The gap in r²SCAN+rVV10 is typically 20 to 30% too narrow, by our tests."], "values": {"trapping_energy_eV": 0.0}, "structure": {"cell": {"a": 6.063, "b": 9.103, "c": 10.547, "alpha": 102.12, "beta": 102.63, "gamma": 89.73}, "sites": [["As", "2i", 0.0573, 0.1292, 0.1643], ["As", "2i", 0.1786, 0.8173, 0.3373], ["As", "2i", 0.3925, 0.6878, 0.6667], ["As", "2i", 0.3942, 0.3701, 0.8275], ["Se", "2i", 0.0545, 0.2848, 0.8804], ["Se", "2i", 0.0854, 0.0779, 0.3829], ["Se", "2i", 0.2316, 0.3792, 0.2438], ["Se", "2i", 0.2604, 0.4275, 0.6104], ["Se", "2i", 0.3219, 0.7824, 0.8853], ["Se", "2i", 0.4955, 0.881, 0.2551]], "relaxed_in": "r²SCAN+rVV10", "starting_structure": "a guess, made by putting other elements into another crystal's structure, and relaxing or resizing it with learned potentials"}, "ground_state": {"method": "r²SCAN+rVV10", "program": "our DFT code", "energy_above_hull_meV_per_atom": 21, "magnetic_order": "none"}, "notes_on_the_results": {"notes": ["The supercell has 60 atoms, and its images lie 11.0 Å apart. In that cell, at one mean-value k-point, away from Γ, VASP relaxed six starting distortions with PBEsol, in which none bound the hole, and then the likeliest of them with r²SCAN+rVV10. In r²SCAN+rVV10, at that k-point, the undistorted cell's highest filled orbital is 81% on Se and 19% on As, counting only what lies within spheres about the atoms.", "No self-trapped hole was found. From the likeliest starting structure it spread too far to count as localised in both functionals, even when the forces that it exerts on the atoms were artificially increased. So the trapping energy is given as 0. A large polaron, wider than the cell, isn't ruled out.", "A starting distortion around a single atom was calculated for Se and As. A lower state may have been missed, since the starting structures covered three of the six sites of Se.", "The remaining notes are on the crystal's structure and ground state.", "The crystal lies 21 meV per atom above another structure of this formula, a measured one (COD 9011471) in space group P2_1/c."]}, "run_times": {"this_property": ["Our DFT code, r²SCAN single point (20 atoms, 24 k-points): 25 s on 4 vCPUs (AMD EPYC).", "Our DFT code, r²SCAN single point (20 atoms, 72 k-points): 20 s on 16 vCPUs (AMD EPYC).", "Our DFT code, r²SCAN single point with band energies, 3 runs (20 atoms, 24 k-points): from 15 s (bands at 15 k-points) to 26 s (bands at 84 k-points) on 16 vCPUs (AMD EPYC), summing to 61 s.", "Our DFT code, r²SCAN DFPT Γ-point phonons, permittivity and Born charges with their ground state (20 atoms, 36 k-points, further k-points of its own for the field's response): 4.5 min on 16 vCPUs (Intel Xeon)."]}}